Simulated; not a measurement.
{"formula": "Rh7Bi4S4", "space_group": "C2/m", "property": "barrier to an atom's migration", "of": {"atom": "S", "mechanism": "vacancy", "path": "the easiest"}, "method": {"name": "r²SCAN in a supercell, on paths from nudged elastic bands in the learned potential PET-MAD", "program": "The DFT code, with UPET 0.3.1 and ASE 3.30 for the paths", "known_error": ""}, "notes": ["The barrier is the least energy, above the lowest form of one isolated vacancy, at which the hops that were found join into an endless path. The energy to make the vacancy, its binding to other defects, and zero-point motion are left out.", "The supercell has 60 atoms and repeats every 11.2 Å, with the crystal's lattice held. The vacancy is neutral, since the crystal is a metal.", "The potential's own figures come from structures that the learned potential PET-MAD relaxed and DFT didn't. The potential was trained on r²SCAN.", "The limiting hop is that of DFT's path, and needn't be the one that sets the potential's own barrier.", "The search follows a limited number of forms and hops, and can miss a lower path.", "Fixed settings of the search for hops, unless a run says otherwise: BFGS relaxes the defect's forms to 0.015 eV/Å or for 150 steps, whichever comes first. Each hop is first relaxed halfway along, in up to 5 of the roomiest ways past the atoms in between. Only hops that may bear on a barrier, and a few more, get a band, by one of those ways. Another way gets one only if its middle lies below that band's top, so a lower way can be missed. A band starts with 5 to 9 images between its ends, and has springs of 1 eV/Å² and the improved tangent. FIRE moves it to 0.3 eV/Å or for 25 steps, and then, with its top image climbing and looser limits for the others, to 0.04 eV/Å or for 80 steps. A band that passes a resting place is split there. A top image that hasn't settled is then moved on its own, by BFGS. A hop is given up if its ends relax to other places, if over 0.12 eV/Å is left on its top image, or if an atom jumps over 2.2 Å between images. In a larger cell BFGS relaxes each form and saddle to 0.01 eV/Å or for 110 steps, with a saddle kept from moving along its unstable mode, or along its band if none is found. It counts as lost there if its fastest atom's distance to one of its 4 nearest neighbours changes by over 0.3 Å. Any band still running 120 minutes into the search is stopped, and so is any relaxation at 180 minutes.", "Fixed settings of the denser bands in PET-MAD: up to 12 hops that still have no saddle, and may decide the easiest path or the barrier that was asked for, get such bands from two starts, and keep the lower. Those have 7 to 35 images between their ends, whatever number the run has set, and springs of 5 eV/Å². FIRE moves them whole for up to 250 steps, and only then do their top images climb, by BFGS. They are given up 220 minutes into the search, and in this potential the search's other two limits on time are 180 minutes longer than usual.", "Fixed settings of DFT's correction of a hop: it takes up to 10 quasi-Newton steps, which start from the potential's force constants and move no atom over 0.2 Å. They end once the next is predicted to change the energy by under 0.02 eV, or 0.06 after the last that is allowed, and that change is added. A saddle whose first forces reach 0.15 eV/Å (rms) is also tested by a step off it, if any step is left.", "The values leave out spin–orbit coupling."], "caution": "Some of these results are doubtful; see the notes after them.", "values": {"barrier_eV": 2.8, "path_crosses_the_crystal": "along c", "hops_calculated_in_DFT": [{"between": "two S sites", "length_Å": 4.63, "direction": "along c", "saddle_above_the_lowest_form_eV": 2.8}, {"between": "two S sites", "length_Å": 4.58, "direction": "along b", "saddle_above_the_lowest_form_eV": 2.81}, {"between": "two S sites", "length_Å": 4.74, "saddle_above_the_lowest_form_eV": 3.4}], "neighbours_of_the_moving_atom": {"at_the_limiting_saddle": "2 Rh at 2.16 to 2.24 Å and 4 Bi at 2.85 to 3.05 Å", "nearest_other_atom_there": "Rh at 3.00 Å", "nearest_Rh_when_it_is_on_its_lattice_site": "4 at 2.32 to 2.36 Å"}, "by_the_learned_potential_alone": {"barrier_without_size_correction_eV": 2.84, "energies_along_the_limiting_hop_without_size_correction_eV": [0.0, 0.26, 1.08, 1.81, 0.8, 1.09, 2.06, 2.94, 2.72, 2.89, 2.02, 1.22, 0.37, 0.01], "limiting_hop_bows_by_Å": 0.7}}, "structure": {"cell": {"a": 11.505, "b": 7.973, "c": 7.903, "beta": 127.24}, "sites": [["Rh", "2a", 0, 0, 0], ["Rh", "4f", 0.25, 0.25, 0.5], ["Rh", "4h", 0, 0.1888, 0.5], ["Rh", "4i", 0.4763, 0, 0.1574], ["Bi", "4i", 0.247, 0, 0.7507], ["Bi", "4i", 0.3097, 0, 0.3061], ["S", "8j", 0.0063, 0.2125, 0.2124]], "relaxed_in": "r²SCAN", "starting_structure": "a calculated one from the Materials Cloud three-dimensional crystals database, as copied in the data set Massive Atomic Diversity"}, "ground_state": {"method": "r²SCAN", "program": "dft", "energy_above_hull_meV_per_atom": 8, "magnetic_order": "none"}, "notes_on_the_results": {"notes": ["The path also needs 1 other kind of hop, with a lower saddle, which this calculation left to the potential.", "The barrier isn't corrected for the strain between the defect and its periodic copies, which is often worth 0.1 eV. The potential's correction, from a cell of 300 atoms (18.4 Å), wasn't applied, since not every form and saddle could be followed into that cell. With the larger cell's energies, the potential's own barrier would go from 2.84 to 2.73 eV. No elastic band was run there, and its forms and saddles were only relaxed again, so one of them may have turned into another.", "In the potential, and before any correction for the cell's size, the limiting hop has a resting place on the way, 2.14 eV below the saddle.", "On the potential's vacancy and saddle, r²SCAN found forces of 0.12 eV/Å (rms). Relaxing them in r²SCAN moved atoms by up to 0.30 Å. That took 2 steps for the vacancy and 3 steps for the saddle.", "Of 14 candidate hops, the potential has a finished band for 12. The search dropped 1 of the 14 beforehand, for lying over about 5 eV halfway or for sliding to another resting place. With no correction for the cell's size, it has the limiting hop's top at 2.94 eV. The lowest hops that this calculation left to the potential are one of 3.27 Å along c, with its top at 1.29 eV; one of 3.39 Å along b, at 1.50 eV; one of 4.71 Å along ⟨011⟩, at 3.16 eV. Those with no finished band include one of 6.39 Å, whose roughly relaxed middle lies at 4.30 eV (though its saddle is probably over 4.60).", "By the potential alone, on structures that it relaxed and with its size corrections, joining hops into one network in the bc plane takes 0.11 eV more than its own easiest path. The network's highest saddle has no such correction, and can be 0.2 eV off, or more if it was lost in the larger cell by sliding towards a lower way.", "Joining hops into one network in all three directions takes 3.41 eV with a size correction, by a calculation that rests partly on structures which only the potential relaxed.", "In the supercell the potential has 2.94 eV for the saddle that limits its own easiest path, and on the same structures, with no atom moved, a second potential, PET-OMat, has 2.67 eV."]}, "run_times": {"this_property": ["The learned potential PET-MAD, relaxations and nudged elastic bands for a vacancy's hops, then single points of the smaller cell in PET-OMat (59 atoms, at least 12 paths, minima and saddles relaxed again with 299 atoms): 3.4 h on 16 vCPUs (AMD EPYC).", "The learned potential PET-MAD, finite-difference Hessian to precondition DFT's steps, 4 runs (59 atoms): 36 to 42 s each on 4 vCPUs (Intel Xeon), summing to 2.6 min.", "r²SCAN single point, 14 runs (59 atoms, 60 k-points): 2.0 to 5.0 min each on 16 vCPUs (AMD EPYC), summing to 36 min.", "Together these used 64 vCPU-hours."]}}